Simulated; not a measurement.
{"formula": "KAg2PS4", "space_group": "I-42m", "property": "formation and cohesive energy", "units": {"formation energy": "eV per atom", "cohesive energy": "eV per atom"}, "notes": ["The measured volume is a single paper's, mostly at room temperature, and other papers' can differ from it by 1 or 2%.", "These energies are for 0 K, without zero-point motion, and without spin–orbit coupling unless their method names it.", "The starting structure is a measured one from the Crystallography Open Database, with 8 atoms in the primitive cell.", "A method without structure_from relaxed the crystal itself. Its time sums all of its runs on this crystal, with any search of magnetic orders. A method with structure_from starts from that ground state, whose runs its time leaves out, and so does one with relaxed_again_from, which then relaxes the crystal by its own method. Runs on elements and free atoms, which many crystals share, are mostly left out too. Machines differ, so like runs' times can differ severalfold. K-points are counted before symmetry."], "calculated": {"the local density approximation": [{"method": "LDA", "program": "our DFT code", "notes": ["Its PAW files were made for PBE, and in tests two programs' LDA formation energies typically differed by 0.01 eV per atom, and by 0.02 in oxides."], "values": {"formation energy": -0.509}, "volume_above_measured_percent": -7.1, "vCPU_hours": 0.06, "longest_run": "Our DFT code, LDA relaxation (8 atoms, 75 k-points, 7 steps): 26 s on 4 vCPUs (Intel Xeon)"}], "GGAs": [{"method": "BLYP", "program": "our DFT code", "values": {"formation energy": -0.511}, "volume_above_measured_percent": 12.7, "vCPU_hours": 0.083, "longest_run": "Our DFT code, BLYP single point with band energies (8 atoms, 75 k-points, bands at 29 k-points): 25 s on 4 vCPUs (Intel Xeon)"}, {"method": "PBE", "program": "VASP 6.6.1", "values": {"formation energy": -0.485}, "volume_above_measured_percent": 3.8}, {"method": "PBE", "program": "our DFT code", "values": {"formation energy": -0.488}, "volume_above_measured_percent": 4.1, "vCPU_hours": 0.082, "longest_run": "Our DFT code, PBE relaxation (8 atoms, 75 k-points, 6 steps): 25 s on 4 vCPUs (Intel Xeon)"}, {"method": "PBEsol", "program": "our DFT code", "values": {"formation energy": -0.492}, "volume_above_measured_percent": -2.9, "vCPU_hours": 0.057, "longest_run": "Our DFT code, PBEsol relaxation (8 atoms, 75 k-points, 5 steps): 24 s on 4 vCPUs (Intel Xeon)"}, {"method": "PBEsol", "program": "VASP 6.6.1", "values": {"formation energy": -0.49}, "volume_above_measured_percent": -2.9}, {"method": "revPBE", "program": "our DFT code", "values": {"formation energy": -0.449}, "volume_above_measured_percent": 9.2, "vCPU_hours": 0.087, "longest_run": "Our DFT code, revPBE single point (8 atoms, 192 k-points): 29 s on 4 vCPUs (Intel Xeon)"}, {"method": "RPBE", "program": "our DFT code", "values": {"formation energy": -0.45}, "volume_above_measured_percent": 11.0, "vCPU_hours": 0.083, "longest_run": "Our DFT code, RPBE relaxation (8 atoms, 75 k-points, 7 steps): 28 s on 4 vCPUs (Intel Xeon)"}], "GGAs with dispersion forces": [{"method": "BEEF-vdW", "program": "VASP 6.6.1", "values": {"formation energy": -0.512}, "volume_above_measured_percent": 6.4}, {"method": "optB86b-vdW", "program": "VASP 6.6.1", "values": {"formation energy": -0.509}, "volume_above_measured_percent": -1.4}, {"method": "optB88-vdW", "program": "VASP 6.6.1", "values": {"formation energy": -0.534}, "volume_above_measured_percent": 0.7}, {"method": "PBE+D3", "program": "our DFT code", "values": {"formation energy": -0.509}, "volume_above_measured_percent": -2.7, "vCPU_hours": 0.061, "longest_run": "Our DFT code, PBE+D3 single point (8 atoms, 75 k-points, spin-polarised): 22 s on 4 vCPUs (Intel Xeon)"}, {"method": "rev-vdW-DF2", "program": "VASP 6.6.1", "values": {"formation energy": -0.508}, "volume_above_measured_percent": -0.8}, {"method": "revPBE+D3", "program": "our DFT code", "values": {"formation energy": -0.507}, "volume_above_measured_percent": -4.9, "vCPU_hours": 0.062, "longest_run": "Our DFT code, revPBE+D3 single point (8 atoms, 6×6×6 k-mesh): 21 s on 4 vCPUs (Intel Xeon)"}, {"method": "rVV10", "program": "VASP 6.6.1", "values": {"formation energy": -0.515}, "volume_above_measured_percent": 2.0}, {"method": "vdW-DF-cx", "program": "VASP 6.6.1", "values": {"formation energy": -0.493}, "volume_above_measured_percent": -2.9}, {"method": "vdW-DF2", "program": "VASP 6.6.1", "values": {"formation energy": -0.564}, "volume_above_measured_percent": 11.0}, {"method": "vdW-DF3-opt2", "program": "VASP 6.6.1", "values": {"formation energy": -0.509}, "volume_above_measured_percent": -1.8}], "meta-GGAs": [{"method": "LAK", "program": "VASP 6.6.1", "values": {"formation energy": -0.674}, "volume_above_measured_percent": 5.4}, {"method": "MS2", "program": "VASP 6.6.1", "values": {"formation energy": -0.491}, "volume_above_measured_percent": 0.2}, {"method": "revTPSS", "program": "VASP 6.6.1", "notes": ["In our tests this functional took one or more elements, which it isn't run on, to energies that seem too low by over 0.1 eV per atom. A compound could do the same."], "values": {"formation energy": -0.434}, "volume_above_measured_percent": 0.0}, {"method": "r²SCAN", "program": "our DFT code", "values": {"formation energy": -0.598, "cohesive energy": 3.32}, "volume_above_measured_percent": 0.5, "vCPU_hours": 0.089, "longest_run": "Our DFT code, r²SCAN single point (8 atoms, 192 k-points): 27 s on 4 vCPUs (Intel Xeon)"}, {"method": "r²SCAN", "program": "VASP 6.6.1", "values": {"formation energy": -0.599, "cohesive energy": 3.31}, "volume_above_measured_percent": 0.3}, {"method": "r²SCAN", "program": "ABINIT 10.8.3", "values": {"formation energy": -0.592}, "volume_above_measured_percent": 0.5}, {"method": "r²SCAN+D3", "program": "our DFT code", "values": {"formation energy": -0.602}, "volume_above_measured_percent": -2.4, "vCPU_hours": 0.093, "longest_run": "Our DFT code, r²SCAN+D3 relaxation (8 atoms, 75 k-points, 6 steps): 27 s on 4 vCPUs (Intel Xeon)"}, {"method": "r²SCAN+D4", "program": "our DFT code", "values": {"formation energy": -0.595}, "volume_above_measured_percent": -1.5, "vCPU_hours": 0.072, "longest_run": "Our DFT code, r²SCAN+D4 relaxation (8 atoms, 75 k-points, 5 steps): 29 s on 4 vCPUs (Intel Xeon)"}, {"method": "r²SCAN+rVV10", "program": "our DFT code", "values": {"formation energy": -0.593, "cohesive energy": 3.48}, "volume_above_measured_percent": -2.1, "vCPU_hours": 0.089, "longest_run": "Our DFT code, r²SCAN+rVV10 single point (8 atoms, 75 k-points, spin-polarised): 28 s on 4 vCPUs (Intel Xeon)"}, {"method": "r²SCAN-L", "program": "VASP 6.6.1", "notes": ["In our tests this functional took one or more elements, which it isn't run on, to energies that seem too low by over 0.1 eV per atom. A compound could do the same."], "values": {"formation energy": -0.567}, "volume_above_measured_percent": 0.7}, {"method": "SCAN", "program": "VASP 6.6.1", "values": {"formation energy": -0.596}, "volume_above_measured_percent": -0.7}], "hybrid functionals": [{"method": "B3LYP", "program": "our DFT code", "values": {"formation energy": -0.606}, "volume_above_measured_percent": 9.5, "vCPU_hours": 0.4, "longest_run": "Our DFT code, B3LYP relaxation (8 atoms, 3×3×3 k-mesh, 7 steps): 34 s on 16 vCPUs (Intel Xeon)"}, {"method": "HSE06", "program": "our DFT code", "values": {"formation energy": -0.583}, "volume_above_measured_percent": 2.8, "vCPU_hours": 0.35, "longest_run": "Our DFT code, HSE06 single point with band energies (8 atoms, 75 k-points, bands at 3 k-points): 36 s on 16 vCPUs (Intel Xeon)"}, {"method": "HSE06", "program": "VASP 6.6.1", "values": {"formation energy": -0.576}, "volume_above_measured_percent": 3.0}, {"method": "HSE06+D3", "program": "our DFT code", "values": {"formation energy": -0.601}, "volume_above_measured_percent": -4.5, "vCPU_hours": 0.29, "longest_run": "Our DFT code, r²SCAN+rVV10 single point (8 atoms, 75 k-points, spin-polarised): 28 s on 4 vCPUs (Intel Xeon)"}, {"method": "HSEsol", "program": "our DFT code", "values": {"formation energy": -0.587}, "volume_above_measured_percent": -2.2, "vCPU_hours": 0.53, "longest_run": "Our DFT code, HSEsol relaxation (8 atoms, 3×3×3 k-mesh, 6 steps): 53 s on 16 vCPUs (Intel Xeon)"}, {"method": "PBE0", "program": "our DFT code", "values": {"formation energy": -0.592}, "volume_above_measured_percent": 2.6, "vCPU_hours": 0.29, "longest_run": "Our DFT code, r²SCAN single point (8 atoms, 192 k-points): 31 s on 4 vCPUs (Intel Xeon)"}, {"method": "r²SCAN0", "program": "our DFT code", "values": {"formation energy": -0.668}, "volume_above_measured_percent": 0.7, "vCPU_hours": 0.4, "longest_run": "Our DFT code, r²SCAN0 relaxation (8 atoms, 3×3×3 k-mesh, 4 steps): 35 s on 16 vCPUs (Intel Xeon)"}, {"method": "r²SCANh", "program": "our DFT code", "values": {"formation energy": -0.627}, "volume_above_measured_percent": 0.5, "vCPU_hours": 0.29, "longest_run": "Our DFT code, r²SCAN single point with band energies (8 atoms, 75 k-points, bands at 59 k-points): 37 s on 4 vCPUs (Intel Xeon)"}]}, "without_a_value": [{"methods": ["AM05 in VASP"], "why": "It ran, and gave no value of this that we count. Its report says: Elemental S couldn't be calculated in AM05, so there is no formation energy."}, {"methods": ["OFR2 in VASP"], "why": "Our set-up doesn't run it."}], "notes_on_the_results": {"notes_on_several_methods": [{"methods": ["MS2", "revTPSS", "r²SCAN in our DFT code", "r²SCAN-L", "HSE06 in our DFT code"], "note": "Its formation energy is from bcc K (space group Im-3m), fcc Ag (space group Fm-3m), black P (space group Cmce; measured enthalpies usually start from red P or else from white P, which lies higher) and orthorhombic S₈ (space group Fddd)."}]}}